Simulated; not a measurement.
{"formula": "LaCoRhAs2", "space_group": "P4/nmm", "property": "Bader charges", "method": {"name": "r²SCAN, with Bader's analysis of the density", "program": "our DFT code", "known_error": "In our tests on over 100 crystals, our DFT code's and VASP's mean charges of an element differed by 0.01 e in the median, and by about 0.3 e at most, in perchlorates, where our DFT code's match a calculation with all the electrons."}, "notes": ["A Bader charge is not an oxidation state: in a salt it's usually smaller, and in an alloy it also counts how the atoms share the space.", "Our own script averages the atoms' charges, and gives any maximum of the density on a bond between two like atoms of a non-metal or metalloid to those atoms.", "Electrons between the atoms, as in an electride, count as an atom's unless the density has a maximum there.", "The remaining notes are on the crystal's structure and ground state.", "r²SCAN puts the magnetic metals Cr, Fe and Co too low in energy beside many of their compounds, so one that has been made can seem unstable, most of all where that element is among its competing phases."], "values": {"mean_charges_e": {"La": 1.56, "Co": -0.13, "Rh": -0.38, "As": -0.52}, "mean_basin_volumes_Å3": {"La": 19.8, "Co": 12.6, "Rh": 18.0, "As": 18.1}}, "structure": {"origin_choice": 2, "cell": {"a": 4.241, "c": 9.635}, "sites": [["La", "2c", 0.25, 0.25, 0.2592], ["Co", "2c", 0.25, 0.25, 0.6071], ["Rh", "2a", 0.75, 0.25, 0], ["As", "2b", 0.75, 0.25, 0.5], ["As", "2c", 0.25, 0.25, 0.8521]], "relaxed_in": "r²SCAN", "starting_structure": "a guess, made by putting other elements into another crystal's structure, and relaxing or resizing it with learned potentials"}, "ground_state": {"method": "r²SCAN", "program": "our DFT code", "energy_above_hull_meV_per_atom": 30, "magnetic_order": "none"}, "run_times": {"this_property": ["Our DFT code, r²SCAN single point with Bader charges (10 atoms, 576 k-points): 19 s on 4 vCPUs (AMD EPYC)."]}}